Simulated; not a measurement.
{"formula": "Tl4CrI6", "space_group": "Cccm", "property": "altermagnetism and spin splitting", "method": {"name": "r²SCAN+U+rVV10 (U = 1 eV on Cr)", "program": "dft", "known_error": "Its classing of a given order agreed with a second analysis for all 137 antiferromagnets in our tests, so it is as sure as the calculated order and structure."}, "notes": ["In the calculated order, spins are opposed in half of the Cr–Cr pairs at 7.94 Å and in half at 8.12 Å. The real crystal's pattern can be another.", "The values leave out spin–orbit coupling.", "The remaining notes are on the crystal's structure and ground state.", "In our tests on five chlorides and bromides, the gap in r²SCAN with a U was up to 1.5 eV too narrow.", "r²SCAN+U+rVV10 can choose the wrong magnetic order, or give one to a crystal that really has none."], "values": {"is_altermagnet": false, "largest_spin_moment_within_a_sphere_μB": 3.73, "best_other_order_less_best_altermagnet_meV_per_magnetic_atom": -1.3}, "structure": {"cell": {"a": 12.61, "b": 13.066, "c": 9.657}, "sites": [["Tl", "8g", 0.1475, 0, 0.25], ["Tl", "8h", 0, 0.3609, 0.25], ["Cr", "4e", 0.25, 0.25, 0], ["I", "8k", 0.25, 0.25, 0.2844], ["I", "8l", 0.0375, 0.1741, 0], ["I", "8l", 0.1651, 0.4836, 0]], "relaxed_in": "r²SCAN+U+rVV10 (U = 1 eV on Cr)", "starting_structure": "a measured one from the Crystallography Open Database"}, "ground_state": {"method": "r²SCAN+U+rVV10", "program": "dft", "energy_above_hull_meV_per_atom": 0, "magnetic_order": "antiferromagnetic"}, "notes_on_the_results": {"notes": ["It isn't an altermagnet, since a translation takes one spin's atoms to the other's, which makes the two spins' bands the same at every k-point. Of the orders that were searched, the best altermagnet lies 1.3 meV per Cr higher. That compares the best order of each sort on the structure and k-points of the search's rougher runs, and so leaves out what each gains by relaxing.", "The remaining notes are on the crystal's structure and ground state.", "The spins lie 7.9 Å or more apart and hardly couple, so they would be paramagnetic at all but the lowest temperatures."]}}